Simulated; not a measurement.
{"formula": "Mg2SnBi", "space_group": "Cmcm", "property": "band gap", "method": {"name": "HSE06, without phonons or spin–orbit coupling, but for the values that name the coupling", "program": "dft", "known_error": "In our tests HSE06 closed several narrow gaps, of up to 0.3 eV, and an optical one of 0.75 eV. A zero can also be false where the real crystal has a lower symmetry."}, "structure": {"cell": {"a": 3.229, "b": 29.325, "c": 4.557}, "sites": [["Mg", "4c", 0, 0.0942, 0.25], ["Mg", "4c", 0, 0.7825, 0.25], ["Sn", "4c", 0, 0.6805, 0.25], ["Bi", "4c", 0, 0.4549, 0.25]], "relaxed_in": "r²SCAN+rVV10", "starting_structure": "a calculated one from the Alexandria database"}, "values": {"band_gap_eV": 0.0, "band_gap_with_spin_orbit_eV": 0.0}, "ground_state": {"method": "r²SCAN+rVV10", "program": "dft", "energy_above_hull_meV_per_atom": 133, "band_gap_eV": 0.0, "band_gap_with_spin_orbit_eV": 0.0, "magnetic_order": "none"}, "notes_on_the_results": {"notes": ["When HSE06 is made self-consistent with spin–orbit coupling, there is still no gap.", "The remaining notes are on the crystal's structure and ground state.", "The crystal's relaxation began in space group P2_1/m with 8 atoms in the primitive cell, and ended within 0.03 Å of the higher symmetry of space group Cmcm."]}, "run_times": {"this_property": ["HSE06 single point with band energies (8 atoms, 72 k-points, bands at 12 k-points): 37 s on 16 vCPUs (Intel Xeon).", "r²SCAN+SOC single point with band energies (8 atoms, 140 k-points, with a search for the band edges over many further k-points): 22 s on 16 vCPUs (Intel Xeon).", "HSE06+SOC single point with band energies (8 atoms, 72 k-points, bands at 4 k-points): 93 s on 16 vCPUs (AMD EPYC).", "r²SCAN single point (8 atoms, 48 k-points): 11 s on 4 vCPUs (Intel Xeon).", "r²SCAN single point (8 atoms, 432 k-points): 11 s on 16 vCPUs (Intel Xeon).", "r²SCAN single point with band energies (8 atoms, 216 k-points, bands at 313 k-points): 17 s on 16 vCPUs (Intel Xeon).", "Together these used 49 vCPU-minutes."]}}